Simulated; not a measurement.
{"formula": "SrMnRuAs2", "space_group": "I-4m2", "property": "altermagnetism and spin splitting", "method": {"name": "r²SCAN", "program": "dft", "known_error": "Its classing of a given order agreed with a second analysis for all 137 antiferromagnets in our tests, so it is as sure as the calculated order and structure."}, "notes": ["In the calculated order, spins are opposed in half of the Mn–Mn pairs at 4.01 Å and in all at 5.67 Å. The real crystal's pattern can be another.", "The remaining notes are on the crystal's structure and ground state.", "r²SCAN can give a metal moments that are too large, or that the real one lacks, and can choose the wrong order."], "caution": "The crystal's structure or ground state is in some doubt; see the notes after the results.", "structure": {"cell": {"a": 4.011, "c": 12.456}, "sites": [["Sr", "2a", 0, 0, 0], ["Mn", "2c", 0, 0.5, 0.25], ["Ru", "2d", 0, 0.5, 0.75], ["As", "4e", 0, 0, 0.3653]], "relaxed_in": "r²SCAN", "starting_structure": "a calculated one from the Open Quantum Materials Database"}, "values": {"is_altermagnet": false, "largest_spin_moment_within_a_sphere_μB": 3.44}, "ground_state": {"method": "r²SCAN", "program": "dft", "energy_above_hull_meV_per_atom": 104, "magnetic_order": "antiferromagnetic"}, "notes_on_the_results": {"notes": ["It isn't an altermagnet, since a translation takes one spin's atoms to the other's, which makes the two spins' bands the same at every k-point. None of the orders that were searched is one.", "The remaining notes are on the crystal's structure and ground state.", "In its magnetic order, a distortion strains the crystal by up to 0.4% and shifts atoms by up to 0.02 Å, which is averaged out in the structure that is given."]}}